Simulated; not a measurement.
{"formula": "Cs2HgGeTe4", "space_group": "I-42m", "property": "spin–orbit splittings at the band edges", "method": {"name": "r²SCAN with spin–orbit coupling", "program": "dft", "known_error": "In our tests on 11 semiconductors with no atom heavier than tellurium, r²SCAN's split-off energies were typically 5% under the measured ones (in Carrier and Wei, arXiv:cond-mat/0403409), while its gaps are usually too narrow, and its spin splittings have had only one test against measurement (Sakano et al., arXiv:1205.3005)."}, "notes": ["The bands, and so the gap, were made self-consistent with spin–orbit coupling, with no atom moved.", "Coordinates of k are in the reciprocal axes of the conventional cell.", "The remaining notes are on the crystal's structure and ground state.", "Without spin–orbit coupling, a narrow gap in r²SCAN+rVV10 of a compound of Sb, Te, Hg or Tl can be too wide as well as too narrow.", "With spin–orbit coupling a gap in r²SCAN+rVV10 is usually too narrow, so it needn't be nearer the real one than the gap without."], "caution": "Some of these results are doubtful; see the notes after them.", "values": {"r²SCAN_gap_without_the_coupling_eV": 0.74, "r²SCAN_gap_with_the_coupling_eV": 0.5, "valence_top_at": "Γ", "conduction_bottom_at": "zone-boundary point k = (1, 0, 0)", "valence_spin_splitting_meV": 0, "valence_spin_splitting_coefficient_α_eV_Å": "under 0.05", "conduction_spin_splitting_meV": 0, "conduction_spin_splitting_coefficient_α_eV_Å": 0.15}, "structure": {"cell": {"a": 9.025, "c": 7.425}, "sites": [["Cs", "4c", 0, 0.5, 0], ["Hg", "2a", 0, 0, 0], ["Ge", "2b", 0, 0, 0.5], ["Te", "8i", 0.1587, 0.1587, 0.2762]], "relaxed_in": "r²SCAN+rVV10", "starting_structure": "a calculated one, made by putting other elements into a structure from the Materials Project or the Crystallography Open Database and relaxing it with the learned potential PET-OMat"}, "ground_state": {"method": "r²SCAN+rVV10", "program": "dft", "energy_above_hull_meV_per_atom": 1, "magnetic_order": "none"}, "notes_on_the_results": {"notes": ["r²SCAN's gap with the coupling, 0.50 eV, is well under HSE06's with spin–orbit coupling, 0.91, which can make the spin splittings many times too large.", "Without the coupling, the valence edge at Γ has three levels within 600 meV. With it, the second pair of levels there lies 298 meV lower than the first, and the third 894 meV lower. The closest fit to one threefold level has a split-off energy of 517 meV. That doesn't count as a value, since levels so far apart may be unrelated, and fit by chance.", "Without the coupling, the conduction edge isn't a threefold level that lies clear of the other bands, so it gets no split-off energy.", "Spins at the valence edge: the band's two branches lie within 1 meV of each other. Near Γ they have no splitting that is linear in k, or one with a coefficient under 0.05 eV Å. The fit gives about 0.014, which is too small to be resolved here.", "Spins at the conduction edge: the band's two branches lie within 1 meV of each other. Near the zone-boundary point k = (1, 0, 0) they part by 2αk, with a linear coefficient α of 0.15 eV Å across [0 0 1] and next to nothing along it. The spins turn the opposite way to k as k goes round the point, in Dresselhaus's pattern. Their component along any one axis makes up at most 50% of their squared length, with each direction of k weighted by its splitting squared. Rashba's pattern makes up 0% of the spins' squared length, with the same weights."]}, "run_times": {"this_property": ["r²SCAN single point, 2 runs (8 atoms): 7 s (3×3×3 k-mesh) and 12 s (5×5×5 k-mesh) on 4 vCPUs (Intel Xeon).", "r²SCAN single point with band energies, 2 runs (8 atoms, 5×5×5 k-mesh): 13 s (bands at 6 k-points) and 35 s (bands at 51 k-points) on 4 vCPUs (Intel Xeon).", "r²SCAN+SOC single point with band energies (8 atoms, 45 k-points, with a search for the band edges over many further k-points): 1.7 min on 16 vCPUs (Intel Xeon).", "Together these used 32 vCPU-minutes."]}}